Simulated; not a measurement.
{"formula": "Fe4Co8Ga3Ge", "space_group": "R-3m", "property": "magnetic ground state among collinear orders", "method": {"name": "r²SCAN", "program": "dft", "known_error": "On metals of V to Ni other than oxides and halides in our tests, it told rightly whether a magnet has a net moment or is an antiferromagnet in 82 of 96, made strong magnets' net moments 14% too large on average, and gave moments to 13 of 22 that have no magnetic order. Its competing phases and elements may have used any of our builds. Put on one zero, their energies agreed within 0.13 meV per atom in nine of ten, but about one magnetic run in fifty ended in another state."}, "notes": ["The moments are spins alone, and a site's is that within a sphere whose radius is about 0.4 of its atom's shortest bond.", "A label such as Fe1 counts that element's sites, in the structure's order.", "The polarisation is averaged over about 0.1 eV.", "Moments that are too large can reverse the polarisation's sign, as they do in iron.", "In our tests r²SCAN made most magnetic metals' net moments too large, a few by over half. A weak moment can be several times too large, and even a large one may not be real."], "caution": "Some of these results are doubtful; see the notes after them.", "values": {"magnetic_order": "ferromagnetic", "kind_of_order_is_decided_in_this_method": true, "net_moment_μB_per_formula_unit": 21.22, "magnetisation_T": 1.35, "site_moments_μB": {"Fe1": 2.99, "Fe2": 2.97, "Co1": 1.37, "Co2": 1.31, "Co3": 1.35, "Co4": 1.38, "Ga1": -0.06, "Ga2": -0.06}, "spin_polarisation_at_fermi_level_percent": 40, "list_of_orders": [{"order": "parallel spins", "energy_meV_per_magnetic_atom": 0}, {"order": "spins opposed in none of the Co1–Fe1 pairs at 2.43 Å, none of the Co4–Fe1 pairs at 2.44 Å, none of the Co3–Fe2 pairs at 2.46 Å and 1/4 of the Co2–Fe1 pairs at 2.47 Å", "energy_meV_per_magnetic_atom": 44}, {"order": "spins opposed in none of the Co1–Fe1 pairs at 2.43 Å, none of the Co4–Fe1 pairs at 2.44 Å, 1/4 of the Co3–Fe2 pairs at 2.46 Å and none of the Co2–Fe1 pairs at 2.47 Å", "energy_meV_per_magnetic_atom": 45}, {"order": "spins opposed in all of the Co1–Fe1 pairs at 2.43 Å, none of the Co4–Fe1 pairs at 2.44 Å, none of the Co3–Fe2 pairs at 2.46 Å and none of the Co2–Fe1 pairs at 2.47 Å", "energy_meV_per_magnetic_atom": 98}]}, "structure": {"cell": {"a": 4.014, "c": 39.336}, "sites": [["Fe", "6c", 0, 0, 0.1243], ["Fe", "6c", 0, 0, 0.3749], ["Co", "6c", 0, 0, 0.0626], ["Co", "6c", 0, 0, 0.187], ["Co", "6c", 0, 0, 0.3126], ["Co", "6c", 0, 0, 0.4382], ["Ga", "3a", 0, 0, 0], ["Ga", "6c", 0, 0, 0.2501], ["Ge", "3b", 0, 0, 0.5]], "relaxed_in": "r²SCAN", "starting_structure": "a calculated one, made by putting other elements into a structure from the Materials Project or the Crystallography Open Database and relaxing it with the learned potential PET-OMat"}, "ground_state": {"method": "r²SCAN", "program": "dft", "energy_above_hull_meV_per_atom": 0}, "notes_on_the_results": {"notes": ["By their coarse meshes of k-points, the list's energies can be several meV off.", "This is the lowest state found from 48 collinear starts. The list's distances and energies, per Fe or Co atom, are from rougher runs with fewer k-points, on the structure relaxed from parallel spins. With the two compared states relaxed and with the full k-points, the best other state of short period (spins opposed in all of the Co1–Fe1 pairs at 2.43 Å, none of Co4–Fe1 at 2.44 Å, none of Co3–Fe2 at 2.46 Å and none of Co2–Fe1 at 2.47 Å) lies 92 meV per Fe or Co atom higher. An order that turns over less often, as with two layers up and two down, or unevenly, as with one spin in four, lies closer to parallel spins, at +41 meV per Fe or Co atom with the full k-points, but isn't counted as the best other state. At least one more order whose period is longer than the shortest in its direction lies closer too, and isn't counted either. The list leaves out further states, from +93 up.", "It isn't a half-metal: the minority spin has a gap of 0.65 eV, but the Fermi level lies 0.12 eV below it."]}}